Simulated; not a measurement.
{"formula": "MgPd4Au", "space_group": "Cmmm", "property": "relaxed structure and formation energy", "method": {"name": "r²SCAN", "program": "dft", "known_error": "On alloys and other crystals with few anions or none in our tests, it missed measured formation enthalpies by 0.05 eV per atom and volumes by 1.5% on average. Its competing phases and elements may have used one too. Put on one zero, their energies agreed within 0.13 meV per atom in nine of ten, but about one magnetic run in fifty ended in another state."}, "notes": ["A learned potential took the relaxation's first steps, and DFT finished it. No distortion of lower symmetry was looked for, except any that an order of spins or orbitals brings, so the crystal may be unstable against one.", "The values with spin–orbit coupling rest on a further run, with no atom moved. All the others leave it out.", "The hull is built from a list of measured and predicted phases of these elements, in the same method. Most of those were relaxed by a learned potential and then loosely by DFT, which in a few left the potential's cell as it was.", "In our tests the cohesive energies of 22 transition metals missed by 0.4 eV per atom on average, and a compound carries its elements' errors in proportion.", "The states at the Fermi level are averaged over about 0.1 eV.", "A label such as Pd1 counts that element's sites, in the structure's order.", "The formation energy is relative to hcp Mg, fcc Pd (ferromagnetic in r²SCAN, unlike the real metal; the moments lower that metal by about 10 meV per Pd atom) and fcc Au.", "Our list of phases has no other structure of this formula, so none was compared."], "values": {"formation_energy_eV_per_atom": -0.374, "energy_above_hull_meV_per_atom": 1, "cohesive_energy_eV_per_atom": 3.96, "band_gap_eV": 0.0, "states_at_fermi_level_per_eV_per_atom": 0.58, "unenhanced_sommerfeld_coefficient_mJ_per_K2_per_mol_of_atoms": 1.36, "density_g_per_cm3": 11.57, "volume_Å3_per_atom": 15.47, "magnetic_order": "none", "formation_energy_with_spin_orbit_eV_per_atom": -0.378, "band_gap_with_spin_orbit_eV": 0.0, "states_at_fermi_level_with_spin_orbit_per_eV_per_atom": 0.59, "dimensions_of_bonding": 3, "is_polar": false, "nearest_neighbours_Å": {"Pd–Pd": 2.77, "Mg–Pd": 2.79, "Pd–Au": 2.79}, "neighbours": {"Mg": "8 Pd (4 at 2.79 and 4 at 2.80 Å) and 4 Au at 2.81 Å [cuboctahedron]", "Pd1": "8 Pd (2 at 2.78, 2 at 2.79 and 4 at 2.81 Å), 2 Mg at 2.79 Å and 2 Au at 2.79 Å [cuboctahedron]", "Pd2": "8 Pd (2 at 2.77, 2 at 2.78 and 4 at 2.81 Å), 2 Au at 2.80 Å and 2 Mg at 2.80 Å [cuboctahedron]", "Au": "8 Pd (4 at 2.79 and 4 at 2.80 Å) and 4 Mg at 2.81 Å [cuboctahedron]"}, "shortest_distances_of_other_pairs_Å": {"Mg–Mg": 3.97, "Au–Au": 3.97}, "lowest_mixture_of_other_formulas": [{"formula": "MgPd7", "space_group": "Fm-3m", "share_of_atoms": 0.444, "formation_energy_eV_per_atom": -0.263, "structure_is_by_analogy": true}, {"formula": "MgPd3Au2", "space_group": "Cmmm", "share_of_atoms": 0.333, "formation_energy_eV_per_atom": -0.414, "structure_is_by_analogy": true}, {"formula": "MgPd2Au", "space_group": "P4/mmm", "share_of_atoms": 0.222, "formation_energy_eV_per_atom": -0.541, "structure_is_from": "OQMD"}], "energy_above_that_mixture_meV_per_atom": 1}, "structure": {"cell": {"a": 3.968, "b": 11.774, "c": 3.974}, "sites": [["Mg", "2a", 0, 0, 0], ["Pd", "4i", 0, 0.3331, 0], ["Pd", "4j", 0, 0.1677, 0.5], ["Au", "2c", 0.5, 0, 0.5]], "relaxed_in": "r²SCAN", "before_relaxation": {"source": "a calculated one from the Alexandria database", "space_group": "Cmmm", "cell": {"a": 4.011, "b": 11.809, "c": 4.035}, "sites": [["Mg", "2a", 0, 0, 0], ["Pd", "4i", 0, 0.3329, 0], ["Pd", "4j", 0, 0.1674, 0.5], ["Au", "2c", 0.5, 0, 0.5]]}}, "notes_on_the_results": {"notes": ["The relaxed crystal is itself among the listed phases, one from Alexandria.", "No lower state came from starting with parallel spins."]}, "run_times": {"relaxation_and_ground_state": ["The learned potential PET-MAD, first guess at the structure, which DFT may not use (6 atoms): 10 s on 4 vCPUs (Intel Xeon).", "r²SCAN single point, 5 runs (6 atoms): from 8 s (120 k-points, spin-polarised) to 20 s (972 k-points) on 4 vCPUs (AMD EPYC), summing to 64 s.", "r²SCAN relaxation (6 atoms, 400 k-points, 6 steps): 16 s on 4 vCPUs (AMD EPYC).", "r²SCAN relaxation (6 atoms, 972 k-points, 4 steps): 11 s on 16 vCPUs (AMD EPYC).", "r²SCAN single point with band energies (6 atoms, 480 k-points, bands at 358 k-points): 10 s on 16 vCPUs (AMD EPYC).", "r²SCAN single point with density of states (6 atoms, 300 k-points, 2,400-point k-mesh for the density of states): 15 s on 4 vCPUs (AMD EPYC).", "r²SCAN+SOC single point with density of states (6 atoms, 300 k-points, 2,400-point k-mesh for the density of states): 29 s on 16 vCPUs (AMD EPYC).", "Together these used 20 vCPU-minutes."]}}